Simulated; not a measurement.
{"formula": "LiI", "space_group": "P6_3/mmc", "property": "spin–orbit splittings at the band edges", "method": {"name": "r²SCAN with spin–orbit coupling", "program": "dft", "known_error": "In our tests on 11 semiconductors with no atom heavier than tellurium, r²SCAN's split-off energies were typically 5% under the measured ones (in Carrier and Wei, arXiv:cond-mat/0403409), while its gaps are usually too narrow, and its spin splittings have had only one test against measurement (Sakano et al., arXiv:1205.3005)."}, "notes": ["The bands, and so the gap, were made self-consistent with spin–orbit coupling, with no atom moved.", "The crystal has an inversion, which with time reversal keeps every level twofold, so no band's spins are split.", "Coordinates of k are in the reciprocal axes of the conventional cell.", "The remaining notes are on the crystal's structure and ground state.", "The gap of a halide in r²SCAN+rVV10 is typically 25 to 35% too narrow, by our tests.", "With spin–orbit coupling a gap in r²SCAN+rVV10 is usually too narrow, so it needn't be nearer the real one than the gap without."], "values": {"r²SCAN_gap_without_the_coupling_eV": 5.15, "r²SCAN_gap_with_the_coupling_eV": 4.82, "valence_top_at": "Γ", "conduction_bottom_at": "near k = (0.5, 0, 0.31)", "valence_spin_splitting_meV": 0, "valence_spin_splitting_coefficient_α_eV_Å": 0, "conduction_spin_splitting_meV": 0, "conduction_spin_splitting_coefficient_α_eV_Å": 0}, "measured": ["Measured on LiI (Fm-3m): band gap 6.0 eV.", "Measured on LiI (rock salt, Fm-3m): band gap 6.1 eV (mostly low-temperature values)."], "structure": {"cell": {"a": 4.195, "c": 6.93}, "sites": [["Li", "2a", 0, 0, 0], ["I", "2c", "1/3", "2/3", 0.25]], "relaxed_in": "r²SCAN+rVV10", "starting_structure": "a calculated one from the Materials Project"}, "ground_state": {"method": "r²SCAN+rVV10", "program": "dft", "energy_above_hull_meV_per_atom": 0, "magnetic_order": "none"}, "notes_on_the_results": {"notes": ["Without the coupling, neither edge is a threefold level that lies clear of the other bands, so no split-off energy is given."]}, "run_times": {"this_property": ["r²SCAN single point, 2 runs (4 atoms): 4 s (144 k-points) and 6 s (486 k-points) on 4 vCPUs (AMD EPYC).", "r²SCAN single point with band energies, 2 runs (4 atoms, 144 k-points): 6 s (bands at 22 k-points) and 7 s (bands at 66 k-points) on 4 vCPUs (AMD EPYC).", "r²SCAN+SOC single point with band energies (4 atoms, 144 k-points, with a search for the band edges over many further k-points): 5 s on 16 vCPUs (AMD EPYC).", "Together these used 2.9 vCPU-minutes."]}}